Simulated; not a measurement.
{"formula": "Ti4Nb3Mo4", "space_group": "C2/m", "property": "orbital make-up of the electronic states", "method": {"name": "r²SCAN, with Löwdin's projections of the states", "program": "our DFT code", "known_error": "In our tests on 61 crystals, our DFT code and VASP agreed within 0.05 eV on a centre and 1 point on a share nine times in ten, but another choice of orbitals often changes a share by 10 to 60% of itself, and typically moves a centre by 0.1 eV, or by 0.3 for an early metal's d and 0.7 for a metal's p."}, "notes": ["Our DFT code projects the states on free atoms' orbitals, made orthogonal by Löwdin's method, and our own script averages over energy, so counts and shares are approximate.", "A shell's centre is the mean energy of the middle 80% of its filled states, over all its element's atoms, and its marks are the means around their 10% and 90% points. Its count includes its share of the bonds, so a formally empty shell has one too.", "Energies are from the Fermi level, and states are counted down to −17 eV. A shell may have gaps between its marks, so its centre is a mean and needn't be a level. Weight in a distant band can pull a mark far out, and the centre too.", "Densities of states are of both spins, and are converged to about 5%, except beside narrow peaks and in dips. Those at the Fermi level are averaged over about 0.1 eV, so beside a steep edge they take in its tail.", "The rest of the states lies in shells that aren't named, such as most elements' outer s, or in no orbital, as between the atoms. Most metals' empty p shells aren't projected on, so their neighbours' counts and shares take in part of that weight."], "values": {"filled_shells": {"Ti 3d": {"electrons_per_atom": 2.8, "centre_eV": -1.4, "lower_mark_eV": -3.1, "upper_mark_eV": -0.2}, "Nb 4d": {"electrons_per_atom": 4.3, "centre_eV": -1.95, "lower_mark_eV": -3.5, "upper_mark_eV": -0.4}, "Mo 4d": {"electrons_per_atom": 5.4, "centre_eV": -1.93, "lower_mark_eV": -3.4, "upper_mark_eV": -0.6}}, "states_at_the_fermi_level_per_eV_per_atom": 1.06, "mean_states_per_eV_per_atom_in_ranges_from_the_fermi_level": {"−1.5 to 0 eV": 1.3, "−0.3 to 0 eV": 1.14, "0 to 0.3 eV": 1.02, "0 to 1.5 eV": 0.72}, "shares_at_the_fermi_level_percent": {"Ti 3d": 41, "Nb 4d": 24, "Mo 4d": 21, "the rest": 15}, "states_at_the_fermi_level_per_eV_per_atom_of_its_element": {"Ti 3d": 1.18, "Nb 4d": 0.92, "Mo 4d": 0.6}}, "structure": {"cell": {"a": 28.851, "b": 4.442, "c": 2.849, "beta": 94.31}, "sites": [["Ti", "4i", 0.0911, 0, 0.6834], ["Ti", "4i", 0.2724, 0, 0.2254], ["Nb", "2a", 0, 0, 0], ["Nb", "4i", 0.3627, 0, 0.8837], ["Mo", "4i", 0.1821, 0, 0.4326], ["Mo", "4i", 0.4545, 0, 0.6457]], "relaxed_in": "r²SCAN", "starting_structure": "a calculated one from the Alexandria database"}, "ground_state": {"method": "r²SCAN", "program": "our DFT code", "energy_above_hull_meV_per_atom": 34, "magnetic_order": "none"}, "notes_on_the_results": {"notes": ["Within 1.5 eV of the Fermi level the density of states, per eV and atom and averaged over about 0.1 eV, is highest (1.55) at the lower end of that range. Within 1.5 eV of the Fermi level it is lowest (0.47) at +0.90 eV."]}, "run_times": {"this_property": ["Our DFT code, r²SCAN single point with density of states (11 atoms, 768 k-points, 5,175-point k-mesh for the density of states): 2.5 min on 16 vCPUs (AMD EPYC)."]}}